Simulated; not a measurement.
{"molecule": "MnH(CO)3", "what": "How tricarbonylhydridomanganese ionises, takes up an electron and breaks into ions, in the gas", "formula": "C3HMnO3", "ligands": {"CO": "carbonyl"}, "about": "Each species is calculated as one molecule in vacuum, in its lowest form found. Molecules are chosen to fill series, and some have never been made.", "series": ["The ions of MH(CO)3, in the gas", "The ions of Mn(CO)3X, in the gas", "The ions of MnH(CO)ₙ, in the gas", "Ions by the loss of H from MH(CO)3, in the gas", "Ions by the loss of X from Mn(CO)3X, in the gas", "Ions by the loss of H from MnH(CO)ₙ, in the gas", "Ions by the loss of CO from MH(CO)3, in the gas", "Ions by the loss of CO from Mn(CO)3X, in the gas", "Ions by the loss of CO from MnH(CO)ₙ, in the gas"], "method": {"program": "PySCF 2.15.1, with density fitting. Our own code converges most of its orbitals, by direct minimisation, moves the atoms, and does some of its sums in a faster order.", "structures": "Relaxed in ωB97X-D3(BJ) and def2-TZVP (def2-SVP on C and H past 12 atoms), with core potentials beyond Kr, and with diffuse s and p functions for an anion. Differences of its forces gave the harmonic vibrations. Hirshfeld's charges and spins rest on spherical, spin-restricted Hartree–Fock atoms in their ground configurations, with fractional fillings.", "search": "A neutral's shapes, conformers and spins were searched with the learned potential OrbMol-v2, and then with DFT. Each ion was relaxed in its likely spins, first in def2-SVP, from the neutral's structure, from forms that the potential proposed and, with up to 8 atoms, from stretched and bent ones. It's the lowest form that any start reached, even if its bonds changed. Other isomers weren't searched for, and may lie lower.", "energies": "Differences of single points on those structures, with all electrons and scalar relativity (X2C), in x2c-TZVPPall with diffuse s, p and d functions (on H, x2c-TZVPall with a diffuse s). Each electronic state is the lowest found in ωB97X-D3(BJ), and the other methods start from it. Open shells are unrestricted, and so is a singlet where that was found to lower it. The main method is ωB97M-V, whose VV10 term is added after convergence, and B2GP-PLYP is a double hybrid. Each species has the spin that is lowest in ωB97M-V, unless all three other functionals put another lower. PBE0, and r²SCAN more so, tend to spread a hole or an extra electron too widely, which makes such ions too stable. An anion counts only if it holds its electron, in ωB97M-V and at its own structure, since the energy of one that doesn't depends on the basis.", "CCSD(T)": "On BHandHLYP's determinant of the same state, in x2c-QZVPPall with diffuse s to f functions (on H, x2c-TZVPPall with diffuse s and p). The empty orbitals are cut to the natural ones with fillings over about 10⁻⁴, and MP2 adds the rest. The valence is correlated, with the outer core of groups 1 to 12 and the filled d shell of groups 13 and 14. It isn't extrapolated to a complete basis.", "shared_terms": "Every method's value includes the same spin–orbit shift, from two-component X2C with Boettger's screening, in a split-valence basis, with 30% exact and 70% non-collinear Slater exchange, whose spin part is scaled where a transition metal's spin would otherwise change. In tests that scaling itself lowered a state by up to 0.14 eV (2% of an ionisation energy), and which states had it isn't recorded. The shift can also miss much of a degenerate level's lowering, which matters most in small radicals of heavy metals. Adiabatic values and thresholds are for 0 K, with the same unscaled zero-point energies. Vertical ones have none. An affinity is positive where the anion lies below the neutral.", "neutrals_whose_search_was_refined_in_PBE0-D3(BJ)_in_dft": ["Mn(CO)3", "CO"]}, "checks_against_measurements": ["On 24 measured vertical ionisation energies of transition metals' compounds (d⁰ and d¹⁰ halides and oxides, metallocenes and two carbonyls), ωB97M-V is off by a mean of 0.22 eV (2.3%), which passes the limit of 5% that was set beforehand, as do its trends. It had no case like this one, so this counts as unchecked.", "On 23 measured adiabatic ionisation energies of transition metals' compounds (small oxides, carbonyls, Cp compounds and three monofluorides), ωB97M-V is off by a mean of 0.22 eV (2.9%), which passes the limit of 5% that was set beforehand, as do its trends. It had no case like this one, so this counts as unchecked.", "On 36 measured adiabatic electron affinities of transition metals' compounds (mostly oxides and carbonyls, with only two halides), ωB97M-V is off by a mean of 0.20 eV (9.8%), which passes the limit of 12% that was set beforehand, as do its trends. It had no case like this one, so this counts as unchecked.", "On 14 measured vertical detachment energies (two thirds of them of metal halides' closed-shell anions), ωB97M-V is off by a mean of 0.13 eV (2.7%), but that is too few to judge. It gave no value for 1 more. Its mean signed error is -2.0%, and its largest is 0.22 eV. Its differences between related molecules are 17% off, and 5 of the 5 that are clearly not zero have the right sign. The other methods' mean errors are PBE0-D3(BJ) 11.1% on 14, r²SCAN-D4 15.0% on 14, B2GP-PLYP-D3(BJ) 5.4% on 14, CCSD(T) 1.2% on 14.", "On 16 measured thresholds of dissociative ionisation (of halomethanes, three hydrides and three carbonyls), ωB97M-V is off by a mean of 0.25 eV (2.1%), which passes the limit of 3% that was set beforehand, as do its trends. It had no case like this one, so this counts as unchecked.", "Vertical affinities and the other thresholds have no check of their own."], "check_of_the_search": "120 of these molecules, of up to 25 atoms, were drawn at random and calculated again from other starts, with twice the search. Of 63 main-group ones, 59 kept their ionisation energies and adiabatic affinity within 0.05 eV (about 0.5% of an ionisation energy), and in 1 a value changed by over 0.2 eV or only one search found the ion. Of 57 with a transition metal, 54 kept their ionisation energies and adiabatic affinity within 0.05 eV (about 0.5% of an ionisation energy), and in none a value changed by over 0.2 eV or only one search found the ion.", "check_in_a_second_code": "Psi4 1.11 repeated ωB97M-V's single points for 56 small molecules drawn at random, from its own first guess and with no search for the electronic state. Of 99 adiabatic ionisation energies and affinities, 88 agree within 0.02 eV (about 0.2% of an ionisation energy, or 1% of an affinity), and 9 differ by over 0.1 eV. In 8 of those Psi4's total energies are the higher, as they would be if it stopped in a higher state. The median difference is 0.3 meV. ", "doubts": ["Some of these results are doubtful; see the notes after them."], "ionisation": {"vertical_ionisation_energy": {"eV": {"ωB97M-V": 7.4, "PBE0-D3(BJ)": 7.61, "r²SCAN-D4": 7.99, "B2GP-PLYP-D3(BJ)": 7.55, "CCSD(T)": 7.48}, "agreement": "They agree on its sign, and span 0.59 eV (8% of ωB97M-V's).", "of_which_eV": {"spin–orbit": 0.0}}, "adiabatic_ionisation_energy": {"eV": {"ωB97M-V": 6.72, "PBE0-D3(BJ)": 7.27, "r²SCAN-D4": 8.1, "B2GP-PLYP-D3(BJ)": 7.03, "CCSD(T)": 6.83}, "agreement": "They agree on its sign, and span 1.38 eV (21% of ωB97M-V's).", "of_which_eV": {"zero-point": -0.12, "spin–orbit": 0.0}}, "the_ion's_relaxation_from_the_neutral's_structure_in_ωB97M-V_eV": -0.56, "the_orbital_that_is_emptied_in_ωB97M-V": {"percent_on": {"Mn 3d": 78, "O 2p": 11, "C 2p": 10}, "rms_radius_Å": 1.4, "without_that_electron_it_is_a": "quartet"}}, "attachment": {"vertical_electron_affinity": {"eV": {"ωB97M-V": 1.1, "PBE0-D3(BJ)": 1.29, "r²SCAN-D4": 1.52, "B2GP-PLYP-D3(BJ)": 0.71, "CCSD(T)": 1.14}, "agreement": "They agree on its sign, and span 0.81 eV (74% of ωB97M-V's).", "of_which_eV": {"spin–orbit": 0.0}}, "adiabatic_electron_affinity": {"eV": {"ωB97M-V": 1.46, "PBE0-D3(BJ)": 1.68, "r²SCAN-D4": 2.0, "B2GP-PLYP-D3(BJ)": 1.29, "CCSD(T)": 1.7}, "agreement": "They agree on its sign, and span 0.71 eV (49% of ωB97M-V's).", "of_which_eV": {"zero-point": 0.03, "spin–orbit": 0.0}}, "anion's_vertical_detachment_energy": {"eV": {"ωB97M-V": 1.91, "PBE0-D3(BJ)": 2.07, "r²SCAN-D4": 2.29, "B2GP-PLYP-D3(BJ)": 1.7, "CCSD(T)": 2.01}, "agreement": "They agree on its sign, and span 0.59 eV (31% of ωB97M-V's).", "of_which_eV": {"spin–orbit": 0.0}}, "the_ion's_relaxation_from_the_neutral's_structure_in_ωB97M-V_eV": -0.33, "the_extra_electron's_orbital_in_the_relaxed_anion_in_ωB97M-V": {"percent_on": {"C 2p": 47, "O 2p": 25, "Mn 3d": 23, "beyond the free atoms' filled and partly filled shells": 5}, "rms_radius_Å": 1.8, "without_that_electron_it_is_a": "triplet"}}, "breaking": {"a_threshold_is": "The least energy that an electron has to bring, for two parts at rest in their lowest forms. An ion can appear later than that, since no barrier or rate of breaking is calculated, and attachment happens only at the molecule's resonances, which aren't calculated either. A negative threshold means that the step gives out energy. To break a bond into neutrals or an ion pair, an electron usually has to excite the molecule first, which can take several eV more than the energy given. Only the breaks that are listed were calculated, and another, such as one within a ligand or the loss of H2 or HX, may need less.", "breaks": [{"parts": [{"species": "Mn(CO)3", "name": "tricarbonylmanganese", "spins": {"Mn(CO)3": "quartet", "Mn(CO)3⁺": "quintet", "Mn(CO)3⁻": "triplet"}, "in_ωB97M-V_eV": {"adiabatic ionisation energy": 6.24, "adiabatic electron affinity": 1.1}}, {"species": "H", "name": "hydrogen atom", "spins": {"H": "doublet", "H⁺": "singlet", "H⁻": "singlet"}, "in_ωB97M-V_eV": {"adiabatic ionisation energy": 13.45, "adiabatic electron affinity": 0.76}}], "thresholds": [{"bond dissociation energy at 0 K": "MnH(CO)3 → Mn(CO)3 + H", "eV": {"ωB97M-V": 2.59, "PBE0-D3(BJ)": 2.39, "r²SCAN-D4": 2.46, "B2GP-PLYP-D3(BJ)": 2.66, "CCSD(T)": 2.59}, "agreement": "They agree on its sign, and span 0.27 eV (10% of ωB97M-V's).", "of_which_eV": {"zero-point": -0.21, "spin–orbit": 0.0}}, {"dissociative ionisation": "e⁻ + MnH(CO)3 → Mn(CO)3⁺ + H + 2 e⁻", "eV": {"ωB97M-V": 8.83, "PBE0-D3(BJ)": 9.07, "r²SCAN-D4": 9.76, "B2GP-PLYP-D3(BJ)": 9.13, "CCSD(T)": 9.14}, "agreement": "They agree on its sign, and span 0.93 eV (11% of ωB97M-V's).", "of_which_eV": {"zero-point": -0.24, "spin–orbit": 0.0}, "dissociation_energy_of_MnH(CO)3⁺_into_these_in_ωB97M-V_eV": 2.11}, {"dissociative ionisation": "e⁻ + MnH(CO)3 → Mn(CO)3 + H⁺ + 2 e⁻", "eV": {"ωB97M-V": 16.04, "PBE0-D3(BJ)": 16.03, "r²SCAN-D4": 16.07, "B2GP-PLYP-D3(BJ)": 16.24, "CCSD(T)": 16.19}, "agreement": "They agree on its sign, and span 0.21 eV (1% of ωB97M-V's).", "of_which_eV": {"zero-point": -0.21, "spin–orbit": 0.0}, "dissociation_energy_of_MnH(CO)3⁺_into_these_in_ωB97M-V_eV": 9.32}, {"dissociative attachment": "e⁻ + MnH(CO)3 → Mn(CO)3⁻ + H", "eV": {"ωB97M-V": 1.49, "PBE0-D3(BJ)": 1.04, "r²SCAN-D4": 0.79, "B2GP-PLYP-D3(BJ)": 2.02, "CCSD(T)": 1.27}, "agreement": "They agree on its sign, and span 1.23 eV (83% of ωB97M-V's).", "of_which_eV": {"zero-point": -0.21, "spin–orbit": 0.0}, "dissociation_energy_of_MnH(CO)3⁻_into_these_in_ωB97M-V_eV": 2.95}, {"dissociative attachment": "e⁻ + MnH(CO)3 → Mn(CO)3 + H⁻", "eV": {"ωB97M-V": 1.83, "PBE0-D3(BJ)": 1.81, "r²SCAN-D4": 1.78, "B2GP-PLYP-D3(BJ)": 2.15, "CCSD(T)": 1.87}, "agreement": "They agree on its sign, and span 0.37 eV (20% of ωB97M-V's).", "of_which_eV": {"zero-point": -0.21, "spin–orbit": 0.0}, "dissociation_energy_of_MnH(CO)3⁻_into_these_in_ωB97M-V_eV": 3.29}, {"ion pair": "e⁻ + MnH(CO)3 → Mn(CO)3⁺ + H⁻ + e⁻", "eV": {"ωB97M-V": 8.07, "PBE0-D3(BJ)": 8.49, "r²SCAN-D4": 9.08, "B2GP-PLYP-D3(BJ)": 8.62, "CCSD(T)": 8.42}, "agreement": "They agree on its sign, and span 1.01 eV (13% of ωB97M-V's).", "of_which_eV": {"zero-point": -0.24, "spin–orbit": 0.0}}]}, {"parts": [{"species": "MnH(CO)2", "name": "dicarbonylhydridomanganese", "spins": {"MnH(CO)2": "quintet", "MnH(CO)2⁺": "sextet", "MnH(CO)2⁻": "quartet"}, "in_ωB97M-V_eV": {"adiabatic ionisation energy": 6.63, "adiabatic electron affinity": 1.24}}, {"species": "CO", "name": "carbon monoxide", "spins": {"CO": "singlet", "CO⁺": "doublet"}, "in_ωB97M-V_eV": {"adiabatic ionisation energy": 14.21}, "notes": ["No form of CO⁻ was found that holds its electron and lies less than 1 eV above CO, in ωB97X-D3(BJ) and without zero-point energy."]}], "thresholds": [{"bond dissociation energy at 0 K": "MnH(CO)3 → MnH(CO)2 + CO", "eV": {"ωB97M-V": 0.75, "PBE0-D3(BJ)": 1.08, "r²SCAN-D4": 1.63, "B2GP-PLYP-D3(BJ)": 1.34, "CCSD(T)": 1.05}, "agreement": "They agree on its sign, and span 0.88 eV (117% of ωB97M-V's).", "of_which_eV": {"zero-point": -0.18, "spin–orbit": 0.0}}, {"dissociative ionisation": "e⁻ + MnH(CO)3 → MnH(CO)2⁺ + CO + 2 e⁻", "eV": {"ωB97M-V": 7.37, "PBE0-D3(BJ)": 7.97, "r²SCAN-D4": 8.86, "B2GP-PLYP-D3(BJ)": 7.69, "CCSD(T)": 7.5}, "agreement": "They agree on its sign, and span 1.49 eV (20% of ωB97M-V's).", "of_which_eV": {"zero-point": -0.18, "spin–orbit": 0.0}, "dissociation_energy_of_MnH(CO)3⁺_into_these_in_ωB97M-V_eV": 0.65}, {"dissociative ionisation": "e⁻ + MnH(CO)3 → MnH(CO)2 + CO⁺ + 2 e⁻", "eV": {"ωB97M-V": 14.96, "PBE0-D3(BJ)": 15.05, "r²SCAN-D4": 15.46, "B2GP-PLYP-D3(BJ)": 15.37, "CCSD(T)": 15.05}, "agreement": "They agree on its sign, and span 0.50 eV (3% of ωB97M-V's).", "of_which_eV": {"zero-point": -0.17, "spin–orbit": 0.0}, "dissociation_energy_of_MnH(CO)3⁺_into_these_in_ωB97M-V_eV": 8.24}, {"dissociative attachment": "e⁻ + MnH(CO)3 → MnH(CO)2⁻ + CO", "eV": {"ωB97M-V": -0.49, "PBE0-D3(BJ)": -0.36, "r²SCAN-D4": -0.12, "B2GP-PLYP-D3(BJ)": 0.14, "CCSD(T)": -0.34}, "agreement": "They disagree on its sign, and span 0.63 eV (129% of ωB97M-V's).", "of_which_eV": {"zero-point": -0.18, "spin–orbit": 0.0}, "dissociation_energy_of_MnH(CO)3⁻_into_these_in_ωB97M-V_eV": 0.96}, {"ion pair": "e⁻ + MnH(CO)3 → MnH(CO)2⁻ + CO⁺ + e⁻", "eV": {"ωB97M-V": 13.72, "PBE0-D3(BJ)": 13.61, "r²SCAN-D4": 13.71, "B2GP-PLYP-D3(BJ)": 14.16, "CCSD(T)": 13.65}, "agreement": "They agree on its sign, and span 0.55 eV (4% of ωB97M-V's).", "of_which_eV": {"zero-point": -0.17, "spin–orbit": 0.0}}]}], "notes": ["In ωB97M-V the lowest dissociative ionisation here is e⁻ + MnH(CO)3 → MnH(CO)2⁺ + CO + 2 e⁻, at 7.37 eV. It's the lowest in the other methods too.", "In ωB97M-V the lowest dissociative attachment here is e⁻ + MnH(CO)3 → MnH(CO)2⁻ + CO, at -0.49 eV. It's the lowest in the other methods too."]}, "structures": [{"species": "MnH(CO)3", "spin": "triplet", "⟨S²⟩_in_ωB97M-V": 2.08, "spins_relaxed": ["singlet", "triplet", "quintet"], "electronic_energies_of_other_low_spins_over_this_one_eV": {"singlet": {"ωB97M-V": 0.25, "PBE0-D3(BJ)": 0.42, "r²SCAN-D4": 0.09, "B2GP-PLYP-D3(BJ)": -0.39}, "quintet": {"ωB97M-V": 0.36, "PBE0-D3(BJ)": 0.48, "r²SCAN-D4": 0.66, "B2GP-PLYP-D3(BJ)": 0.92}}, "starts_relaxed": {"by the learned potential": 54, "by DFT": 16}, "in_ωB97X-D3(BJ)": {"parts": [{"part": "Mn", "count": 1, "Hirshfeld_charge_e": 0.09, "Hirshfeld_spin": 2.12}, {"part": "H", "count": 1, "distances_Å": {"Mn–H": 1.604}, "Hirshfeld_charge_e": -0.1, "Hirshfeld_spin": -0.02}, {"part": "CO", "count": 1, "distances_Å": {"Mn–C": 1.947}, "Hirshfeld_charge_e": 0.06, "Hirshfeld_spin": 0.02}, {"part": "CO", "count": 2, "distances_Å": {"Mn–C": 1.857}, "Hirshfeld_charge_e": -0.03, "Hirshfeld_spin": -0.06}], "angles_degrees": {"C–Mn–C": [98, 99, 162], "C–Mn–H": [81, 180]}, "zero_point_energy_eV": 0.833, "harmonic_wavenumbers_cm⁻¹": "47 82 94 241 332 338 388 390 431 452 517 560 611 746 1793 2086 2132 2203", "atoms_Å": "Mn 0.000 0.000 0.000; H 0.944 -0.795 -1.025; C -1.143 0.972 1.241; O -1.805 1.542 1.961; C 0.874 1.451 -0.760; O 1.444 2.296 -1.268; C -0.540 -1.733 0.393; O -0.823 -2.819 0.582"}}, {"species": "MnH(CO)3⁺", "spin": "sextet", "⟨S²⟩_in_ωB97M-V": 8.76, "spins_relaxed": ["doublet", "quartet", "sextet"], "electronic_energies_of_other_low_spins_over_this_one_eV": {"quartet": {"ωB97M-V": 0.17, "PBE0-D3(BJ)": -0.04, "r²SCAN-D4": -0.36, "B2GP-PLYP-D3(BJ)": 0.17}}, "starts_relaxed": {"by the learned potential": 40, "by DFT": 14}, "in_ωB97X-D3(BJ)": {"parts": [{"part": "Mn", "count": 1, "Hirshfeld_charge_e": 0.41, "Hirshfeld_spin": 4.68}, {"part": "H", "count": 1, "distances_Å": {"Mn–H": 1.631}, "Hirshfeld_charge_e": -0.14, "Hirshfeld_spin": 0.06}, {"part": "CO", "count": 3, "distances_Å": {"Mn–C": 2.328}, "Hirshfeld_charge_e": 0.24, "Hirshfeld_spin": 0.09}], "angles_degrees": {"C–Mn–C": [102], "C–Mn–H": [116]}, "zero_point_energy_eV": 0.71, "harmonic_wavenumbers_cm⁻¹": "35 39 44 167 171 174 198 199 209 243 244 258 326 329 1808 2334 2334 2337", "atoms_Å": "Mn 0.000 0.000 0.000; H -0.005 -0.838 -1.400; C -2.009 1.025 0.576; O -3.015 1.472 0.751; C 1.510 1.768 0.143; O 2.266 2.588 0.106; C 0.503 -1.217 1.922; O 0.754 -1.891 2.774"}}, {"species": "MnH(CO)3⁻", "spin": "doublet", "⟨S²⟩_in_ωB97M-V": 1.44, "spins_relaxed": ["doublet", "quartet"], "electronic_energies_of_other_low_spins_over_this_one_eV": {"quartet": {"ωB97M-V": 0.28, "PBE0-D3(BJ)": 0.37, "r²SCAN-D4": 0.33, "B2GP-PLYP-D3(BJ)": 0.8}}, "starts_relaxed": {"by the learned potential": 34, "by DFT": 15}, "in_ωB97X-D3(BJ)": {"parts": [{"part": "Mn", "count": 1, "Hirshfeld_charge_e": -0.1, "Hirshfeld_spin": 1.81}, {"part": "H", "count": 1, "distances_Å": {"Mn–H": 1.663}, "Hirshfeld_charge_e": -0.18, "Hirshfeld_spin": -0.01}, {"part": "CO", "count": 1, "distances_Å": {"Mn–C": 1.818}, "Hirshfeld_charge_e": -0.3, "Hirshfeld_spin": -0.4}, {"part": "CO", "count": 2, "distances_Å": {"Mn–C": 1.829}, "Hirshfeld_charge_e": -0.21, "Hirshfeld_spin": -0.2}], "angles_degrees": {"C–Mn–C": [89, 177], "C–Mn–H": [91, 180]}, "zero_point_energy_eV": 0.804, "harmonic_wavenumbers_cm⁻¹": "67 78 82 244 341 363 433 440 476 505 570 606 660 691 1582 1866 1919 2051", "atoms_Å": "Mn 0.000 0.000 0.000; H 1.276 -0.803 -0.700; C -1.395 0.878 0.768; O -2.294 1.444 1.265; C 0.647 1.613 -0.572; O 1.009 2.660 -0.908; C -0.711 -1.573 0.606; O -1.209 -2.535 1.016"}}], "notes_on_the_results": {"doubts": ["ωB97M-V is 0.35 eV from CCSD(T) for e⁻ + MnH(CO)3 → Mn(CO)3⁺ + H⁻ + e⁻, so the main value is unsure.", "CCSD(T) is unsure, since its triples move it by 1.23 eV for e⁻ + MnH(CO)3 → MnH(CO)2⁺ + CO + 2 e⁻ (and over 0.6 eV for the adiabatic ionisation energy and 4 more thresholds).", "The methods disagree on the spin of MnH(CO)3: the singlet is lower in B2GP-PLYP-D3(BJ), by up to 0.39 eV. The relaxed MnH(CO)3 is taken as the triplet in every method.", "In the reference determinant of CCSD(T), MnH(CO)3 is a mixture of spins (⟨S²⟩ is 2.23, against 2.00 for a pure triplet), which makes CCSD(T) and B2GP-PLYP-D3(BJ) less sure.", "The methods disagree on the spin of MnH(CO)3⁺: the quartet is lower in PBE0-D3(BJ) and r²SCAN-D4, by up to 0.36 eV. The relaxed MnH(CO)3⁺ is taken as the sextet in every method.", "In ωB97M-V, MnH(CO)3⁻ is a mixture of spins (⟨S²⟩ is 1.44, against 0.75 for a pure doublet), and no energy is corrected for that.", "In the reference determinant of CCSD(T), Mn(CO)3 is a mixture of spins (⟨S²⟩ is 4.18, against 3.75 for a pure quartet), which makes CCSD(T) and B2GP-PLYP-D3(BJ) less sure.", "The quintet of Mn(CO)3⁻ lies too close to its triplet to be sure of its spin.", "The methods disagree on the spin of Mn(CO)3⁻: the singlet is lower in B2GP-PLYP-D3(BJ), by up to 0.24 eV. The relaxed Mn(CO)3⁻ is taken as the triplet in every method.", "In ωB97M-V, Mn(CO)3⁻ is a mixture of spins (⟨S²⟩ is 2.85, against 2.00 for a pure triplet), and no energy is corrected for that.", "The methods disagree on the spin of MnH(CO)2: the triplet is lower in r²SCAN-D4 and B2GP-PLYP-D3(BJ), by up to 0.12 eV. The relaxed MnH(CO)2 is taken as the quintet in every method.", "In the reference determinant of B2GP-PLYP-D3(BJ), MnH(CO)2 is a mixture of spins (⟨S²⟩ is 6.59, against 6.00 for a pure quintet), which makes B2GP-PLYP-D3(BJ) less sure.", "In ωB97M-V, MnH(CO)2⁻ is a mixture of spins (⟨S²⟩ is 4.56, against 3.75 for a pure quartet), and no energy is corrected for that.", "In ωB97M-V, MnH(CO)3⁻ at the neutral's structure is a mixture of spins (⟨S²⟩ is 1.67, against 0.75 for a pure doublet), and no energy is corrected for that.", "In the reference determinant of CCSD(T), MnH(CO)3 at the anion's structure is a mixture of spins (⟨S²⟩ is 2.26, against 2.00 for a pure triplet), which makes CCSD(T) and B2GP-PLYP-D3(BJ) less sure.", "In r²SCAN-D4 the adiabatic ionisation energy is above the vertical one, by up to 0.23 eV in electronic energy, which a method's own lowest structures and states couldn't give. These are single points on ωB97X-D3(BJ)'s, so at least one of the two values is poor there."]}, "run_times": ["search over shapes, conformers and spins, with the learned potential OrbMol-v2, 2 runs (6 to 8 atoms): 23 to 31 s each on 4 vCPUs (AMD EPYC).", "ωB97X-D3(BJ) relaxations of a neutral species, with its vibrations, and its single points in four functionals and with spin–orbit coupling, and its ions at that structure, its Hartree–Fock orbitals and its dipole in small fields, in PySCF, 2 runs (7 to 8 atoms): 1,065 to 2,167 s each on 8 vCPUs (AMD EPYC).", "CCSD(T) in a quadruple-zeta basis, in PySCF, 18 runs (6 to 8 atoms): 491 to 5,001 s each on 16 vCPUs (AMD EPYC, Intel Xeon).", "search over the ions' shapes, conformers and spins, with the learned potential OrbMol-v2, 3 runs (6 to 8 atoms): 45 to 54 s each on 4 vCPUs (AMD EPYC).", "ωB97X-D3(BJ) relaxations of a cation, with its vibrations, and its single points in four functionals and with spin–orbit coupling, in PySCF, 2 runs (7 to 8 atoms): 969 to 1,126 s each on 8 vCPUs (AMD EPYC).", "ωB97X-D3(BJ) relaxations of an anion, with its vibrations, and its single points in four functionals and with spin–orbit coupling, in PySCF, 2 runs (7 to 8 atoms): 1,448 to 2,349 s each on 8 vCPUs (AMD EPYC).", "ωB97X-D3(BJ) relaxations of a neutral species, with its vibrations, and its single points in four functionals and with spin–orbit coupling, and its ions at that structure, its Hartree–Fock orbitals and its dipole in small fields, in PySCF, 3 runs (1 to 6 atoms): 6 to 2,036 s each on 4 vCPUs (AMD EPYC).", "CCSD(T) in a quadruple-zeta basis, in PySCF, 5 runs (1 to 2 atoms): 4 to 11 s each on 4 vCPUs (AMD EPYC).", "ωB97X-D3(BJ) relaxations of a cation, with its vibrations, and its single points in four functionals and with spin–orbit coupling, in PySCF, 3 runs (1 to 6 atoms): 4 to 1,020 s each on 4 vCPUs (AMD EPYC, Intel Xeon).", "ωB97X-D3(BJ) relaxations of an anion, with its vibrations, and its single points in four functionals and with spin–orbit coupling, in PySCF, 2 runs (1 to 6 atoms): 4 to 2,936 s each on 4 vCPUs (AMD EPYC).", "ωB97X-D3(BJ) relaxations of an anion, in PySCF (2 atoms): 14 s on 4 vCPUs (AMD EPYC)."]}